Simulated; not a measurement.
{"formula": "AgSbS2", "space_group": "C2/c", "property": "point defect", "of": {"defect": "Eu on Ag's site", "site": ["Ag", "4e", 0, 0.4918, 0.25]}, "method": {"name": "r²SCAN supercell at one k-point, searched from several starting structures in PBEsol, corrected for its size, and set against HSE06's band edges", "program": "VASP 6.6.1, with our DFT code for the band edges and the permittivity, and pydefect 0.10.1 for the correction", "known_error": "Levels of a 4f shell weren't checked against measurement, but in r²SCAN Eu's lay 1.1 and 2.9 eV nearer the valence band, in two crystals, than an empirical model of spectra puts them; formation energies were 0.5 eV off for Schottky and Frenkel pairs, nearly all in halides, and a like calculation of neutral oxygen vacancies was 0.8 eV off."}, "notes": ["Where Eu has a partly filled d or f shell, its levels are less sure, since r²SCAN misplaces such a shell. Spin–orbit coupling is left out, though it is strong in the f shell of Eu. No run was made at a negative charge, since the search stops where PBEsol shows no level of the defect's own for more electrons, so such a state isn't ruled out.", "Each charge's spin was set by Hund's rule. Only the nearest neighbours are listed, so longer bonds may be left out.", "The remaining notes are on the crystal's structure and ground state.", "r²SCAN puts Cu's and Ag's filled d levels too high, so such a compound's gap is typically 0.6 to 1.1 eV too narrow, and can close."], "caution": "Some of these results are doubtful; see the notes after them.", "structure": {"cell": {"a": 12.796, "b": 4.627, "c": 13.274, "beta": 98.65}, "sites": [["Ag", "4a", 0, 0, 0], ["Ag", "4e", 0, 0.4918, 0.25], ["Sb", "8f", 0.2451, 0.0244, 0.8722], ["S", "8f", 0.1087, 0.3075, 0.4142], ["S", "8f", 0.1439, 0.1522, 0.699]], "relaxed_in": "r²SCAN", "starting_structure": "a measured one from the Crystallography Open Database"}, "values": {"host_band_gap_eV": 2.12, "stable_charges": [1, 0], "further_charges_may_be_stable": true, "transition_levels": [{"charges": "+1/0", "above_valence_band_eV": 1.71, "below_conduction_band_eV": 0.41}], "formation_energy_with_fermi_level_at_valence_band_top_eV": {"+1": -0.25, "0": 1.47}, "formation_energy_with_fermi_level_in_mid_gap_eV": 0.81, "growth_for_these_energies": {"favours_the_defect": "most", "chemical_potentials_from_elements_at_0_K_eV": {"Eu": -4.54, "Ag": -0.04}, "in_equilibrium_with": ["elemental Sb", "solid Eu₂SbS₄ (structure by analogy)"]}, "unpaired_electrons": {"+1": 7, "0": 8}, "capture_of_a_carrier": {"charge_before": 0, "captures": "hole", "zero_phonon_line_eV": 1.71, "relaxation_energy_eV": 0.47, "mean_phonon_energy_meV": 15, "huang_rhys_factor": 32.4, "classical_barrier_to_nonradiative_capture_eV": 0.82, "emission_peak_if_radiative_eV": 1.24, "emission_width_at_300_K_eV": 0.37}}, "ground_state": {"method": "r²SCAN", "program": "our DFT code", "energy_above_hull_meV_per_atom": 0, "magnetic_order": "none"}, "notes_on_the_results": {"notes": ["Charges from +2 to 0 were calculated, in a supercell of 80 atoms whose images lie 12.8 Å apart. There, at one mean-value k-point, away from Γ, VASP relaxed ten defect structures with PBEsol, and then, with r²SCAN, the best at each charge that the defect held. A relaxation stops, often at its first step in the second functional, once it is predicted to gain under 4 meV more in the first or 8 meV in the second, and that gain is counted. One that runs out of steps may have up to 50 meV left. The size correction (after Kumagai and Oba) uses a static permittivity of 11 to 21 by axis. Of two sites it is on the one that is lowest at a charge of +2, by 0.25 eV in PBEsol. Its other charges were started only there, and on another site its levels may differ.", "Aligned by the mean electrostatic potential, HSE06's valence-band top lies 0.39 eV below r²SCAN's, and its conduction-band bottom 0.14 eV above r²SCAN's, whose gap is 1.59 eV with the supercell's settings. These values leave out spin–orbit coupling, which narrows the ground state's gap by 0.03 eV. Unless it is said below, a deep level stays put while those edges move, so its depth changes by that edge's shift.", "At a charge of +1, with seven unpaired electrons and 98% of the atoms' spin on one Eu, it has 6 S at 2.79 to 2.99 Å, where Ag had 4 S at 2.55 to 2.63 Å, and lies 0.7 Å off the site. At a charge of 0, with eight unpaired electrons and 92% of the atoms' spin on one Eu, it has 6 S at 2.78 to 2.99 Å, where Ag had 4 S at 2.55 to 2.63 Å, and lies 0.7 Å off the site.", "At a charge of 0 the defect can capture a hole from the valence-band top, which frees 1.71 eV. The atoms then move, by 7.7 amu^½ Å in mass-weighted distance, and give 0.47 eV to phonons, so the emission peaks at 1.24 eV. Of that relaxation, 0.06 eV is the correction for the cell's size, mostly for the ions' polarisation beyond it. The motion and its forces are only those within the cell. By the forces that set off that motion, the phonons' mean energy is 15 meV, and so the Huang–Rhys factor is 32. That makes the band 0.19 eV wide at half its height in the cold, and 0.37 eV at 300 K. The two states' parabolas cross 0.82 eV up, which is the classical barrier to capture without light. Any error in HSE06's gap passes into these energies. Stiff modes rule the phonons' mean energy, so the Huang–Rhys factor is a lower bound. This isn't the light of a transition within Eu's own d or f shells, which wasn't calculated. In our tests in GaN, this method's emission peaks were 0.15 to 0.9 eV too low.", "These further numbers aren't settled. A state at a charge of +2 isn't counted, since a carrier is too loosely held for this method to be trusted on its energy. If it is counted, then by r²SCAN's own states, at +2, +1 and 0, (+2/+1) lies 0.07 eV above the valence-band top. A carrier in a wide orbital is counted from its band edge there, and moves with it from r²SCAN to HSE06. The energy of so spread a hole depends on the cell. At its one k-point, the perfect crystal's highest filled level lies 0.06 eV below the valence-band top.", "With the Fermi level less than 0.25 eV above the valence-band top its energy is below zero, so it would form until it had pushed the Fermi level back.", "The remaining notes are on the crystal's structure and ground state.", "Learned potentials relaxed some other structures of this formula and put them higher, and DFT didn't calculate them, so one may still be lower."]}, "run_times": {"this_property": ["Our DFT code, r²SCAN single point (16 atoms, 30 k-points): 12 s on 4 vCPUs (AMD EPYC).", "Our DFT code, HSE06 single point with band energies (16 atoms, 30 k-points, bands at 4 k-points): 2.3 min on 16 vCPUs (AMD EPYC).", "Our DFT code, r²SCAN single point with band energies (16 atoms, 60 k-points, bands at 4 k-points): 20 s on 4 vCPUs (AMD EPYC).", "Our DFT code, r²SCAN DFPT Γ-point phonons, permittivity and Born charges with their ground state (16 atoms, 40 k-points, further k-points of its own for the field's response): 3.3 min on 16 vCPUs (AMD EPYC).", "pydefect, finite-size charge corrections, 9 runs: 2 to 3 s each on 4 vCPUs, summing to 19 s.", "Its runs, timed or not, include those on the perfect crystal, and any on an element, but not those behind its hull of competing phases."]}}